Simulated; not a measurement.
{"formula": "Y8CoCu2", "space_group": "C2/m", "property": "magnetic moments under pressure", "method": {"name": "r²SCAN, from cells of slightly less and more volume with the shape and atoms relaxed, at 0 K", "program": "dft", "known_error": "In our tests of r²SCAN on three strongly magnetic metals, the net moment's fall with pressure was within 12% of the measured one in two of them, but three times too small in YFe₂, and in 29 crystals whose d ln m/d ln V was 1 or more, another meta-GGA found no magnetic order in half, and typically differed by a factor of two in the rest."}, "notes": ["The remaining notes are on the crystal's structure and ground state.", "r²SCAN puts the magnetic metals Cr, Fe and Co too low in energy beside many of their compounds, so one that has been made can seem unstable, most of all where that element is among its competing phases.", "r²SCAN can give a metal moments that are too large, or that the real one lacks, and can choose the wrong order."], "values": {"log_moment_slope_with_log_volume": 1.27, "hydrostatic_bulk_modulus_GPa": 51.6}, "structure": {"cell": {"a": 17.409, "b": 5.124, "c": 6.684, "beta": 107.33}, "sites": [["Y", "4i", 0.0903, 0, 0.4426], ["Y", "4i", 0.1681, 0, 0.9771], ["Y", "4i", 0.3021, 0, 0.6747], ["Y", "4i", 0.4664, 0, 0.205], ["Co", "2a", 0, 0, 0], ["Cu", "4i", 0.3159, 0, 0.2771]], "relaxed_in": "r²SCAN", "starting_structure": "a calculated one from the Alexandria database"}, "ground_state": {"method": "r²SCAN", "program": "dft", "energy_above_hull_meV_per_atom": 31, "magnetic_order": "ferromagnetic"}, "notes_on_the_results": {"notes": ["With 2% less and more volume (steps of 0.02 in ln V), and the shape and atoms relaxed, in the same magnetic order, the pressure changes by +1.07 and −1.00 GPa, which is a bulk modulus of 51.6 GPa. Each 1% of volume changes a by 0.34%, b by 0.34% and c by 0.29%, and the angles too.", "The integral of the spin density's size, which is 0.33 μB per atom, changes by −2.59% when squeezed and by +2.48% when stretched, so d ln m/d ln V is 1.27. The net moment changes by −0.002 and +0.001 μB per formula unit."]}, "run_times": {"this_property": ["r²SCAN relaxation in a fixed cell, 7 runs (11 atoms, 320 k-points, spin-polarised): from 39 s (2 steps) to 3.5 min (3 steps) on 16 vCPUs, summing to 12 min."]}}